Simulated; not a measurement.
{"formula": "Bi2GeO5", "space_group": "Cmc2_1", "property": "elastic stiffness", "method": {"name": "r²SCAN, from the stresses under strains of about 1% with the atoms relaxed, at 0 K", "program": "dft", "known_error": "In our tests of r²SCAN on semiconductors and insulators without moments, the bulk modulus was typically 6% from the measured one (167 crystals), and the shear modulus 4%, mostly too high (57)."}, "notes": ["The constants are the independent ones, in Voigt's notation, with x along a and y in the plane of a and b.", "The first three moduli are a polycrystal's, as Hill's means of Reuss's and Voigt's bounds, and they give the sound speeds and the Debye temperature. The hydrostatic bulk modulus is a single crystal's, in the limit of zero pressure. The minimum conductivity is Cahill's estimate of what vibrations alone would carry in the same solid fully disordered, at high temperature, and isn't the crystal's.", "An elastically stable crystal can still have unstable vibrations.", "The values leave out spin–orbit coupling.", "The remaining notes are on the crystal's structure and ground state.", "With spin–orbit coupling a gap in r²SCAN is usually too narrow, so it needn't be nearer the real one than the gap without."], "caution": "The crystal's structure or ground state is in some doubt; see the notes after the results.", "values": {"bulk_modulus_GPa": 67.1, "shear_modulus_GPa": 44.8, "young_modulus_GPa": 110, "poisson_ratio": 0.23, "elastically_stable": true, "elastic_constants_GPa": {"C11": 136, "C12": 63.9, "C13": 34.1, "C22": 127, "C23": 18.2, "C33": 119, "C44": 41.6, "C55": 42.1, "C66": 56.8}, "density_g_per_cm3": 8.09, "hydrostatic_bulk_modulus_GPa": 66.0, "bulk_modulus_bounds_GPa": [66.0, 68.3], "shear_modulus_bounds_GPa": [43.7, 45.8], "universal_anisotropy_index": 0.28, "bulk_over_shear_modulus": 1.5, "young_moduli_along_x_y_z_GPa": [98.3, 97.3, 110], "linear_compressibilities_along_x_y_z_per_TPa": [3.2, 5.29, 6.68], "longitudinal_sound_speed_km_per_s": 3.96, "transverse_sound_speed_km_per_s": 2.35, "mean_sound_speed_km_per_s": 2.61, "debye_temperature_K": 317, "minimum_lattice_thermal_conductivity_W_per_m_K": 0.81}, "structure": {"cell": {"a": 15.722, "b": 5.52, "c": 5.402}, "sites": [["Bi", "8b", 0.1684, 0.2194, 0], ["Ge", "4a", 0, 0.3138, 0.4577], ["O", "4a", 0, 0.4164, 0.7717], ["O", "8b", 0.0959, 0.1682, 0.4064], ["O", "8b", 0.2481, 0.0147, 0.7235]], "relaxed_in": "r²SCAN", "starting_structure": "a calculated one from the Materials Project"}, "ground_state": {"method": "r²SCAN", "program": "dft", "energy_above_hull_meV_per_atom": 8, "magnetic_order": "none"}, "notes_on_the_results": {"notes": ["The remaining notes are on the crystal's structure and ground state.", "Learned potentials relaxed some other structures of this formula and put them higher, and DFT didn't calculate them, so one may still be lower.", "Without spin–orbit coupling, a wide gap in r²SCAN of an oxide of Bi is typically within about 10% of the measured edge of absorption."]}, "run_times": {"this_property": ["r²SCAN relaxation in a fixed cell for the elastic constants, 7 runs (16 atoms, 120 k-points): from 10 s (2 steps) to 97 s (9 steps) on 16 vCPUs (AMD EPYC), summing to 8.3 min."]}}